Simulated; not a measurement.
{"formula": "La5Zn2Sb", "space_group": "I4/mcm", "property": "electric field gradients and quadrupole couplings", "method": {"name": "r²SCAN", "program": "dft", "known_error": "These runs use the DFT code's usual PAW data, as the ground state did."}, "notes": ["The gradients are for atoms at rest. Vzz is the tensor's principal value of largest size. A coupling is the size of eQVzz/h, for the isotope's tabulated quadrupole moment Q (Stone, IAEA, INDC(NDS)-0833, 2021). A site's number counts its element's sites in the structure's order.", "Spin–orbit coupling is left out, which can move the gradients at and beside Sb. In our tests it moved some heavy elements' by next to nothing, and Bi's in Bi₂Se₃ by over half.", "The gradients are those of the magnetic state, whose order, uneven filling of the orbitals or slight distortion can give a site a gradient or an asymmetry that the structure's symmetry forbids. Where it makes a site's atoms differ, the largest is given. An NQR line leaves out the hyperfine field of that order, which would split it."], "caution": "Some of these results are doubtful; see the notes after them.", "structure": {"cell": {"a": 8.67, "c": 13.109}, "sites": [["La", "4c", 0, 0, 0], ["La", "16l", 0.1562, 0.6562, 0.1445], ["Zn", "8h", 0.3607, 0.8607, 0], ["Sb", "4a", 0, 0, 0.25]], "relaxed_in": "r²SCAN", "starting_structure": "a calculated one from the Alexandria database"}, "values": {"sites": {"La1": {"Vzz_1e21_V_per_m2": -0.46, "asymmetry": 0.0, "isotope": "139La", "quadrupole_coupling_size_MHz": 2.31, "highest_NQR_line_MHz": 0.496}, "La2": {"Vzz_1e21_V_per_m2": 7.27, "asymmetry": 0.44, "isotope": "139La", "quadrupole_coupling_size_MHz": 36.2, "highest_NQR_line_MHz": 7.6}, "Zn": {"Vzz_1e21_V_per_m2": -3.25, "asymmetry": 0.7, "isotope": "67Zn", "quadrupole_coupling_size_MHz": 9.58, "highest_NQR_line_MHz": 2.66}, "Sb": {"Vzz_1e21_V_per_m2": -14.6, "asymmetry": 0.0, "Vzz_axis": "along c (towards a neighbouring La)", "isotope": "121Sb", "quadrupole_coupling_size_MHz": 191, "highest_NQR_line_MHz": 57.3}}}, "ground_state": {"method": "r²SCAN", "program": "dft", "energy_above_hull_meV_per_atom": 26, "magnetic_order": "ferromagnetic"}, "notes_on_the_results": {"notes": ["By Löwdin's projections in the DFT code, Sb's p orbital along the axis of Vzz holds 1.33 electrons, and the two across it 1.25 each on average. These counts move charge from anions to cations, so they compare only between sites with like neighbours, and to about 0.03 electron. In our tests an imbalance of under 0.2 electron followed the gradient poorly.", "At La1, La2 and Zn, a coarser mesh of k-points may change the gradient by up to a quarter, or by 0.04 × 10²¹ V/m² where it is small.", "The remaining notes are on the crystal's structure and ground state.", "DFT often gives a metal weak moments that the real one lacks, so this one's may not be real."]}, "run_times": {"this_property": ["r²SCAN single point with electric field gradients (16 atoms, 432 k-points, spin-polarised): 7.7 min on 16 vCPUs (Intel Xeon).", "r²SCAN single point with electric field gradients on a coarser k-mesh as a check (16 atoms, 200 k-points, spin-polarised): 5.3 min on 4 vCPUs (Intel Xeon).", "r²SCAN single point, 2 runs (16 atoms, 200 k-points, spin-polarised): 66 to 81 s each on 16 vCPUs (AMD EPYC).", "Together these used 3.1 vCPU-hours."]}}